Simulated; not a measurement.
{"material": "amorphous Si₇₄B₁₆Mg₁₀ oxynitride with 56% N", "family": "silicate glasses and oxynitrides", "design": {"base": "Si", "second": "Mg", "second_percent": 10, "third": "B", "third_percent": 16, "fourth": null, "fourth_percent": 0, "nitrogen": 56}, "nominal_atomic_percent": {"B": 6.61, "Mg": 4.13, "N": 32.88, "O": 25.83, "Si": 30.55}, "method": "The learned potential PET-MAD-S 1.6 cooled 6 melts of about 99 atoms (starting temperature 3800 to 4300 K) at 100 to 120 K/ps, with its pressure corrected to DFT's, to 45% of their starting temperature, and then to 300 K in a few ps. r²SCAN+rVV10 then relaxed each glass's atoms and volume at 0 K. Springs kept the hot anions from pairing. So fast a quench leaves more disorder than a real glass has, and the composition may really crystallise or unmix. VASP then calculated the cells in r²SCAN+rVV10 at one k-point, without spin. A cell counts as relaxed if no force is over 0.15 eV/Å. A learned potential proposes how the ions follow a strain or a field, and directions in which it slides are pinned. That can leave one cell's modulus a fifth too high. The moduli are Voigt's averages, an upper bound. Neighbours are counted within 1.32 times the cation's usual distance to its three nearest anions, and their means are over the cations. The mean bond length averages each kind of bond's median. The formation energy is from the elements' crystals and molecules, whose runs had their own cutoff and k-meshes, with no correction. The electrons' responses are plain r²SCAN's. The spectrum is of independent electrons on a finer mesh, with the empty bands raised by HSE06's shift. Tauc's line is fitted where α is 30,000 to 200,000 per cm, and no gap is given where it ends well below the cells' lowest transitions. The index is at 633 nm, from ε∞ in a finite field, with that spectrum's dispersion.", "check_against_measurements": {"summary": "Against measurements on dense films and bulk glasses of oxides and oxynitrides, this method's mean error, and its root-mean-square error in a change, were: density 1% low and 5% (45 cases); Young's modulus 18% low and 21% (29 cases); index 1% high and 3% (34 cases); dielectric constant κ 3% low and 37% (76 cases); Tauc gap 13% low and 23% (31 cases, and 1 with no value). Over amorphous materials of all sorts, they were 1% high and 2% for 50 bond lengths, and 1% high and 13% for 53 coordination numbers. No formation energy or thermal conductivity was compared.", "properties": {"density": {"bar": "met", "least_change_taken_as_resolved": "12%"}, "Young's modulus": {"bar": "missed, with an error in a change of 21% (23% among films), against a bar of 11% and 64% for predicting no change", "least_change_taken_as_resolved": "26%"}, "refractive index": {"bar": "missed, with an error in a change of 4.1% among films, against a bar of 3.5% and 19% for predicting no change", "least_change_taken_as_resolved": "7%"}, "dielectric constant κ": {"bar": "missed, with an error in a change of 37% (45% among films), against a bar of 15% and 90% for predicting no change", "least_change_taken_as_resolved": "57%"}, "Tauc gap": {"bar": "missed, with an error in a change of 23%, against a bar of 9% and 39% for predicting no change", "least_change_taken_as_resolved": "26%"}, "mean bond length": {"bar": "missed, with an error in a change of 2.7% among films, against a bar of 2% and 22% for predicting no change", "least_change_taken_as_resolved": "4%"}, "mean coordination number": {"bar": "missed, with an error in a change of 13% (15% among films), against a bar of 10% and 69% for predicting no change", "least_change_taken_as_resolved": "17%"}}}, "caution": "Some of these results are doubtful; see the notes after them.", "density_g_per_cm3": {"mean": 2.63, "standard_error": 0.021, "cells": 6}, "youngs_modulus_gpa": {"mean": 145.767, "standard_error": 4.909, "cells": 6}, "refractive_index": {"mean": 1.774, "standard_error": 0.006, "cells": 4}, "static_dielectric_constant": {"mean": 6.412, "standard_error": 0.159, "cells": 4}, "tauc_gap_ev": {"mean": 5.106, "standard_error": 0.289, "cells": 4}, "mean_coordination": {"mean": 3.902, "standard_error": 0.042, "cells": 6}, "mean_bond_length_angstrom": {"mean": 1.716, "standard_error": 0.003, "cells": 6}, "formation_energy_ev_per_atom": {"mean": -1.778, "standard_error": 0.01, "cells": 6}, "reuss_lower_bound_on_youngs_modulus_gpa": 139.62, "neighbours": {"B": {"N": {"number": 2.205, "median_distance_angstrom": 1.448}, "O": {"number": 0.718, "median_distance_angstrom": 1.389}}, "Mg": {"N": {"number": 2.8, "median_distance_angstrom": 2.145}, "O": {"number": 1.88, "median_distance_angstrom": 2.096}}, "N": {"B": {"number": 0.441, "median_distance_angstrom": 1.448}, "Mg": {"number": 0.359, "median_distance_angstrom": 2.145}, "Si": {"number": 2.308, "median_distance_angstrom": 1.727}}, "O": {"B": {"number": 0.183, "median_distance_angstrom": 1.389}, "Mg": {"number": 0.307, "median_distance_angstrom": 2.096}, "Si": {"number": 1.797, "median_distance_angstrom": 1.641}}, "Si": {"N": {"number": 2.486, "median_distance_angstrom": 1.727}, "O": {"number": 1.519, "median_distance_angstrom": 1.641}}}, "spectrum": {"note": "Near and below the gap it includes the defect states that so fast a quench leaves.", "photon_energy_ev": [4.1, 4.6, 5.1, 5.6, 6.1, 6.6, 7.1, 7.6, 8.1], "epsilon_2": [0.002, 0.006, 0.066, 0.141, 0.303, 0.614, 1.057, 1.553, 1.959]}, "notes_on_the_results": {"known_limit": "Over the 6 cells of amorphous Si₇₄B₁₆Mg₁₀ oxynitride with 56% N, 5 of the 39 B atoms have only two neighbours. The learned potential's fast quench often leaves such atoms, so boron's coordination here, and the properties that depend on it, needn't be a real glass's.", "remarks": ["HSE06's highest filled and lowest empty levels at Γ, which may be a defect's, lie 4.42, 4.68, 5.31, 3.89 eV apart in the cells. It puts the six levels on each side of the gap 0.93 eV further apart, on average, than r²SCAN does.", "Tauc's line is fitted to the cells' mean r²SCAN spectrum of independent electrons, raised by that much, where α is 30,000 to 200,000 cm⁻¹. α first reaches 10,000 cm⁻¹ at 5.20 eV and 100,000 cm⁻¹ at 6.65 eV.", "The cells' own indices are 1.775, 1.767, 1.789, 1.763, and those cells' mean density is 2.633 g/cm³."]}, "run_times": ["melt and quench on the learned potential PET-MAD-S 1.6 (with VASP's single points, to correct its pressure), 6 runs (97 to 102 atoms): 4,651 to 8,403 s each on 4 vCPUs (AMD EPYC, Intel Xeon).", "r²SCAN+rVV10 relaxation in VASP, 6 runs (97 to 102 atoms): 195 to 1,135 s each on 16 vCPUs (AMD EPYC, Intel Xeon).", "r²SCAN response to a field in VASP, 4 runs (97 to 102 atoms): 527 to 962 s each on 16 vCPUs (AMD EPYC, Intel Xeon).", "r²SCAN+rVV10 force constants in VASP, 4 runs (97 to 102 atoms): 288 to 735 s each on 16 vCPUs (AMD EPYC, Intel Xeon).", "r²SCAN+rVV10 elastic constants in VASP, 6 runs (97 to 102 atoms): 587 to 1,111 s each on 16 vCPUs (AMD EPYC, Intel Xeon).", "HSE06 levels in VASP, 4 runs (97 to 102 atoms): 74 to 137 s each on 16 vCPUs (AMD EPYC, Intel Xeon).", "r²SCAN optical spectrum in VASP, 4 runs (97 to 102 atoms): 398 to 675 s each on 16 vCPUs (AMD EPYC, Intel Xeon)."]}